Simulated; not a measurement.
{"formula": "Ba2Pt4AuIn3", "space_group": "P-4m2", "property": "optical response and colour of a metal", "method": {"name": "r²SCAN", "program": "dft", "known_error": "In our tests on 21 metals, its reflectance near 633 nm missed the measured one by 4 percentage points in the median, but by 19 to 28 in copper, TiN and AuAl₂, and in an earlier test by 38 in VN."}, "notes": ["The spectrum is that of independent particles, without local fields or spin–orbit coupling. The free electrons' damping isn't calculated, but taken as 0.1 eV. The transitions between bands are smeared by 0.1 eV, and their lifetimes, which would smooth peaks and dips, are left out.", "A reflectance is a flat surface's at normal incidence, and the colour is that of its mirror reflection in daylight. They and ε are means over polarisations. The film is free-standing and has that mean ε, and the sunlight is AM1.5G. The sphere is far smaller than the wavelength, and a value for a range is a mean over photon energy.", "The lowest plasmon is taken as the first energy at which ε₁ rises through zero with an ε₂ under 2, or under 5 if that zero is sharp. The strongest peak of energy loss can lie far higher. Over 8 eV ε₁ often grazes zero, so the plasmon can be many eV wide, and another zero could have counted. Its energy hasn't been tested against measurement."], "structure": {"cell": {"a": 4.731, "c": 10.758}, "sites": [["Ba", "2g", 0, 0.5, 0.249], ["Pt", "1a", 0, 0, 0], ["Pt", "1b", 0.5, 0.5, 0], ["Pt", "2g", 0, 0.5, 0.6336], ["Au", "1c", 0.5, 0.5, 0.5], ["In", "1d", 0, 0, 0.5], ["In", "2g", 0, 0.5, 0.8807]], "relaxed_in": "r²SCAN", "starting_structure": "a calculated one from the Alexandria database"}, "values": {"unscreened_plasma_energy_of_free_electrons_eV": 4.26, "least_unscreened_plasma_energy_over_polarisations_eV": 2.79, "polarisation_of_plasmon_and_onset": "across c", "lowest_plasmon_eV": 10.42, "interband_onset_eV": null, "reflectance_percent": {"450 nm": 48, "550 nm": 49, "633 nm": 56, "650 nm": 57}, "permittivity_at_633_nm": {"ε1": -5.0, "ε2": 12}, "interband_ε2": {"0.5 eV": 64, "0.75 eV": 35, "1 eV": 32, "1.25 eV": 22, "1.5 eV": 19, "2 eV": 11, "3 eV": 8.9, "5 eV": 5.0}, "plasmonic_quality_−ε1/ε2_at_633_nm": 0.42, "colour_CIELAB": {"L*": 76, "a*": 5, "b*": 2, "C*": 6}, "sunlight_absorbed_by_an_opaque_piece_percent": 39, "daylight_through_a_10_nm_film_percent": 37, "width_of_hyperbolic_range_eV": 0.0, "absorption_of_a_small_sphere_in_water_um2_per_um3": {"400 to 700 nm": 24, "700 to 1350 nm": 6.2}, "mean_interband_ε2_from_800_to_2500_nm": 31}, "ground_state": {"method": "r²SCAN", "program": "dft", "energy_above_hull_meV_per_atom": 61, "magnetic_order": "none"}, "notes_on_the_results": {"notes": ["The free electrons' plasma energy is 4.26 eV (4.8 across c and 2.8 along c). The plasmon is given for light polarised across c, where the crystal conducts best. That polarisation's ε₁ first rises through zero at 5.31 eV, but with an ε₂ of 4.3 that is too damped to count as a plasmon. With such a loss a zero counts only if its width is under a fifth of its energy, and this one's width is more than that energy. The lowest zero that is sharp, or has little loss, is the plasmon at 10.42 eV.", "For light polarised across c, the ε₂ of the transitions between bands is already over 1 at 0.3 eV, the lowest energy that is looked at, so no onset is given. A clear window, in which it stays under 1 just above the plasmon, is looked for only where the plasmon lies under 5 eV.", "The absorption of a small sphere of it in water has no strong, clear peak between 0.5 and 5 eV, but rises to 68 μm² per μm³ by 5 eV. The sphere's plasmon needs ε₁ near −3.5 and a small ε₂.", "From 3.93 eV to 5.31 eV, ε₁ is negative for one polarisation and positive for another, and that is the widest of several such stretches. But to count as hyperbolic it has to be larger in size than ε₂ in both, and no such range is 0.05 eV wide. Within that stretch it comes nearest at 4.20 eV, where ε is −1.5 + 5.0i across c and 1.4 + 5.9i along c."]}, "run_times": {"this_property": ["r²SCAN single point with independent-particle optics (10 atoms, 256 k-points, 128-point k-mesh for the optics, 177 bands, k·p interpolation between the k-points): 2.9 min on 4 vCPUs (AMD EPYC)."]}}